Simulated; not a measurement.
{"formula": "HgCdTe2", "space_group": "Pbcn", "property": "electric field gradients and quadrupole couplings", "method": {"name": "r²SCAN+rVV10", "program": "dft", "known_error": "These runs use's own PAW data, which differ from the ground state's."}, "notes": ["The gradients are for atoms at rest. Vzz is the tensor's principal value of largest size. A coupling is the size of eQVzz/h, for the isotope's tabulated quadrupole moment Q (Stone, IAEA, INDC(NDS)-0833, 2021).", "Spin–orbit coupling is left out, which can move the gradients at and beside Hg and Te. In our tests it moved some heavy elements' by next to nothing, and Bi's in Bi₂Se₃ by over half.", "We haven't compared a gradient at Hg with measurement, so the known error doesn't cover it.", "The remaining notes are on the crystal's structure and ground state.", "Without spin–orbit coupling, a narrow gap in r²SCAN+rVV10 of a compound of Sb, Te, Hg or Tl can be too wide as well as too narrow.", "With spin–orbit coupling a gap in r²SCAN+rVV10 is usually too narrow, so it needn't be nearer the real one than the gap without."], "caution": "The crystal's structure or ground state is in some doubt; see the notes after the results.", "structure": {"cell": {"a": 6.35, "b": 12.985, "c": 6.426}, "sites": [["Hg", "4c", 0, 0.0954, 0.25], ["Cd", "4c", 0, 0.7462, 0.25], ["Te", "8d", 0.2117, 0.3828, 0.0476]], "relaxed_in": "r²SCAN+rVV10", "starting_structure": "a calculated one from the Alexandria database"}, "values": {"sites": {"Hg": {"Vzz_1e21_V_per_m2": -62.2, "asymmetry": 0.1, "Vzz_axis": "towards a neighbouring Te", "isotope": "201Hg", "quadrupole_coupling_size_MHz": 582, "highest_NQR_line_MHz": 292}, "Cd": {"Vzz_1e21_V_per_m2": 1.03, "asymmetry": 0.07}, "Te": {"Vzz_1e21_V_per_m2": 32.9, "asymmetry": 0.43}}}, "ground_state": {"method": "r²SCAN+rVV10", "program": "dft", "energy_above_hull_meV_per_atom": 29, "magnetic_order": "none"}, "notes_on_the_results": {"notes": ["Among the atoms of Hg, Vzz lies along 2 different directions.", "The remaining notes are on the crystal's structure and ground state.", "The crystal's relaxation began in space group P2_1/c with 16 atoms in the primitive cell, and ended within 0.03 Å of the higher symmetry of space group Pbcn.", "Another structure of this formula, one from the Materials Project in space group R3m, lies 25 meV per atom below the crystal.", "The ground state's band edges weren't searched for again with spin–orbit coupling, so its gap with that may be too wide."]}, "run_times": {"this_property": ["r²SCAN+rVV10 single point with electric field gradients (16 atoms, 64 k-points): 89 s on 4 vCPUs (Intel Xeon)."]}}